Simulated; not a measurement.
{"formula": "Sr2CuO2Br2", "space_group": "I4/mmm", "property": "an insulator's onset of absorption, refractive index and limiting solar efficiency", "method": {"name": "an absorption spectrum, starting from the crystal as relaxed in r²SCAN+U+rVV10 (U = 3 eV on Cu)", "program": "dft", "settings": {"gap": "own", "wavelength": 589, "thickness": 500}, "run_in": "r²SCAN+U+rVV10", "by_quantity": ["optical gap: r²SCAN+U+rVV10 with independent particles and r²SCAN+U+rVV10's gap, where absorption reaches 1 per μm; by direct transitions alone, 0.69 eV above the indirect gap", "birefringence: r²SCAN+U+rVV10 with independent particles and r²SCAN+U+rVV10's gap, at long wavelengths; in size", "electronic permittivity: r²SCAN+U+rVV10 with independent particles and r²SCAN+U+rVV10's gap; a mean over directions", "refractive index: r²SCAN+U+rVV10 with independent particles and r²SCAN+U+rVV10's gap, at long wavelengths; a mean over directions"], "in_general": "Direct transitions are summed as independent particles, usually on r²SCAN's bands, and all are moved by one shift, to the chosen method's least direct gap. Excitons, local fields, phonons and spin–orbit coupling are left out. Abbe numbers are typically a quarter too high, and absorption near the edge is often only half the measured. The DFT code gives the shifted dielectric function and the gap's transitions, from few k-points, since it interpolates by k·p theory. Our own scripts work out the absorption, indices, Kane energy and a film's limiting efficiency under NREL's ASTM G173 spectrum."}, "notes": ["In a magnet one shift for all transitions is crude, and those within an ion's own shell, which colour many such crystals, are missing. Local fields would lower the index and the absorption most for light polarised perpendicular to its layers."], "values": {"photon_energy_at_which_absorption_reaches_1_per_μm_in_eV": "1.87 (by direct transitions alone, 0.69 eV above the indirect gap)", "height_of_the_onset_of_absorption_above_the_band_gap_in_eV": 0.69, "Kane_energy_of_the_transition_across_the_least_direct_gap_in_eV": null, "spread_of_the_onset_of_absorption_between_polarisations_in_eV": 0.73, "absorption_coefficient_at_589_nm_in_per_μm": 15.34, "limiting_solar_efficiency_of_a_film_500_nm_thick_in_%": 14.2, "refractive_index_at_589_nm": 1.84, "refractive_index_at_589_nm_if_that_lies_below_the_direct_gap": null, "long-wave_refractive_index_by_independent_particles": 2.15, "electronic_permittivity_by_independent_particles": 4.61, "birefringence_at_589_nm": 0.265, "birefringence_at_589_nm_if_that_lies_below_the_direct_gap": null, "long-wave_birefringence_by_independent_particles": 0.22, "Abbe_number": null}, "structure": {"cell": {"a": 3.983, "c": 17.116}, "sites": [["Sr", "4e", 0, 0, 0.403], ["Cu", "2a", 0, 0, 0], ["O", "4c", 0, 0.5, 0], ["Br", "4e", 0, 0, 0.1778]], "relaxed_in": "r²SCAN+U+rVV10 (U = 3 eV on Cu)", "starting_structure": "a calculated one from the Materials Project"}, "notes_on_the_results": {"notes": ["Optical spectrum by independent particles, in the DFT code with r²SCAN+U+rVV10, without excitons, local fields, phonons or spin–orbit coupling. The least direct gap is the same as in r²SCAN+U+rVV10, 1.84 eV. The band gap in r²SCAN+U+rVV10 is 1.19 eV, and without phonons nothing is absorbed between the two.", "The transition across r²SCAN+U+rVV10's least direct gap is forbidden or nearly so: its Kane energy 2|p|²/m is under 0.01 eV. The first one at that point whose mean Kane energy is 1 eV or more lies 2.42 eV higher. But absorption is strong just above that gap, from transitions at other k-points, so this one doesn't describe the edge, which is given no Kane energy.", "Averaged over polarisations, absorption reaches 1 per μm (10⁴ cm⁻¹) at 1.87 eV, which is 0.69 eV above the band gap of 1.19 eV, and 10 per μm at 1.91 eV. At 589 nm (2.10 eV) it is 15 per μm.", "Some polarisation reaches 1 per μm at 1.87 eV, and at 2.60 eV all of them do, a spread of 0.73 eV. By axis, it is first reached at 1.87 eV across c and 2.60 eV along c.", "Up to 9 eV, the mean ε₂ has 5 peaks, of which the lowest in energy and the most prominent are 3.8 at 2.0 eV, 1.4 at 3.0 eV, 6.4 at 7.9 eV and 6.4 at 8.5 eV.", "With the ions held, the mean permittivity is 4.61 in the static limit, for a long-wave index of 2.15 and a birefringence of 0.220. At 589 nm the mean refractive index is 1.84 (1.83 across c and 2.07 along c), with a birefringence of 0.265. That photon's energy lies above the direct gap, so the index there is the real part of a complex one, and can change fast with the wavelength. The mean index doesn't rise from 656 nm to 486, where it is 3.13 and 2.04, so it has no Abbe number.", "Sunlight (AM1.5G) offers 40.7 mA/cm² above the band gap of 1.19 eV, of which a film 500 nm thick on a mirror, with no reflection at its front, absorbs 17.8 by direct transitions. With only the radiative loss of a perfect absorber with that gap, the film's efficiency would be 14.2%."]}, "run_times": {"this_calculation": ["r²SCAN+U+rVV10 single point with independent-particle optics, 2 runs (14 atoms, 160 k-points, spin-polarised): 14 s (1 k-point for the optics, 43 empty bands) and 3.1 min (73 empty bands) on 16 vCPUs (AMD EPYC)."]}}